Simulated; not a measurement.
{"formula": "BaPdAg2", "space_group": "Cmcm", "property": "relaxed structure and formation energy", "method": {"name": "r²SCAN", "program": "dft", "known_error": "On alloys and other crystals with few anions or none in our tests, it missed measured formation enthalpies by 0.05 eV per atom and volumes by 1.5% on average. Its competing phases and elements may have used any of our builds. Put on one zero, their energies agreed within 0.13 meV per atom in nine of ten, but about one magnetic run in fifty ended in another state."}, "notes": ["A learned potential took the relaxation's first steps, and DFT finished it. No distortion of lower symmetry was looked for, except any that an order of spins or orbitals brings, so the crystal may be unstable against one.", "The hull is built from a list of measured and predicted phases of these elements, in the same method. Most of those were relaxed by a learned potential and then loosely by DFT, which in a few left the potential's cell as it was.", "In our tests the cohesive energies of 22 transition metals missed by 0.4 eV per atom on average, and a compound carries its elements' errors in proportion.", "The states at the Fermi level are averaged over about 0.1 eV.", "The formation energy is relative to bcc Ba, fcc Pd (ferromagnetic in r²SCAN, unlike the real metal; the moments lower that metal by about 10 meV per Pd atom) and fcc Ag.", "Our list of phases has no other structure of this formula, so none was compared."], "structure": {"cell": {"a": 4.534, "b": 11.057, "c": 7.935}, "sites": [["Ba", "4c", 0, 0.0568, 0.25], ["Pd", "4c", 0, 0.7788, 0.25], ["Ag", "8f", 0, 0.3287, 0.0629]], "relaxed_in": "r²SCAN", "before_relaxation": {"source": "a calculated one from the Alexandria database", "space_group": "Cmcm", "cell": {"a": 4.592, "b": 11.139, "c": 7.988}, "sites": [["Ba", "4c", 0, 0.0592, 0.25], ["Pd", "4c", 0, 0.7781, 0.25], ["Ag", "8f", 0, 0.3337, 0.0625]]}}, "values": {"formation_energy_eV_per_atom": -0.313, "energy_above_hull_meV_per_atom": 57, "cohesive_energy_eV_per_atom": 3.28, "band_gap_eV": 0.0, "states_at_fermi_level_per_eV_per_atom": 0.33, "unenhanced_sommerfeld_coefficient_mJ_per_K2_per_mol_of_atoms": 0.78, "density_g_per_cm3": 7.67, "volume_Å3_per_atom": 24.86, "magnetic_order": "none", "dimensions_of_bonding": 3, "is_polar": false, "nearest_neighbours_Å": {"Pd–Ag": 2.75, "Ba–Pd": 3.07}, "neighbours": {"Ba": "3 Pd (1 at 3.07 and 2 at 3.34 Å) and 10 Ag (2 at 3.35, 4 at 3.59 and 4 at 3.70 Å)", "Pd": "6 Ag (2 at 2.75 and 4 at 2.77 Å) and 3 Ba (1 at 3.07 and 2 at 3.34 Å)", "Ag": "3 Pd (1 at 2.75 and 2 at 2.77 Å), 3 Ag (1 at 2.97 and 2 at 3.03 Å) and 5 Ba (1 at 3.35, 2 at 3.59 and 2 at 3.70 Å)"}, "lowest_mixture_of_other_formulas": [{"formula": "Ba3Pd5Ag10", "space_group": "Amm2", "share_of_atoms": 0.5, "formation_energy_eV_per_atom": -0.33, "structure_is_from": "our own calculations"}, {"formula": "BaAg2", "space_group": "P6/mmm", "share_of_atoms": 0.333, "formation_energy_eV_per_atom": -0.291, "structure_is_from": "the Materials Project"}, {"formula": "BaPd2", "space_group": "Fd-3m", "share_of_atoms": 0.167, "formation_energy_eV_per_atom": -0.648, "structure_is_from": "the Materials Project"}], "energy_above_that_mixture_meV_per_atom": 57}, "notes_on_the_results": {"notes": ["The BaAg₂ in the mixture lies 7 meV per atom below a measured form, which is in space group Imma (COD 2009180).", "No lower state came from starting with parallel or opposed spins."]}, "run_times": {"relaxation_and_ground_state": ["The learned potential PET-MAD, first guess at the structure, which DFT may not use (8 atoms): 11 s on 4 vCPUs (AMD EPYC).", "r²SCAN single point, 7 runs (8 atoms): from 16 s to 50 s (both of those: 192 k-points, spin-polarised, light settings) on 4 vCPUs (Intel Xeon), summing to 3.1 min.", "r²SCAN single point, 4 runs (16 atoms, 96 k-points, spin-polarised, light settings): 11 to 23 s each on 16 vCPUs, summing to 59 s.", "r²SCAN relaxation (8 atoms, 240 k-points, 5 steps): 13 s on 16 vCPUs (Intel Xeon).", "r²SCAN single point with band energies (8 atoms, 240 k-points, bands at 217 k-points): 24 s on 16 vCPUs (Intel Xeon).", "Together these used 39 vCPU-minutes."]}}